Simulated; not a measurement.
{"step": "MoO2Br2* → MoOBr2* + O*", "covered_by": "O*, 12 in the cell, or 10.8 a nm²", "face": "Mo(321)", "about": "Part of a network of reactions for the thermal atomic layer deposition of Mo on itself. The slab was cut from the crystal at rev-vdW-DF2's lattice (a = 3.149 Å), and is 8.2 Å thick, with its lowest 45% of atoms held. It has narrow (110) terraces, between close-packed steps. In rev-vdW-DF2's tests of this slab with Cl, CO and an adatom, a finer k-mesh than the energies' moved an energy of adsorption by up to 0.02 eV (0.9%), a wider cell (where the site was the same) by 0.010 eV (0.5%), and more held layers by 0.007 eV (0.4%), where the percentages are of those energies' mean size.", "method": "Plane-wave PAW DFT in our DFT code. rev-vdW-DF2 made the structures and vibrations, from starts that learned potentials proposed, and r²SCAN+rVV10, optB88-vdW and RPBE are single points on those structures. optB88-vdW is close kin to rev-vdW-DF2, so their agreement shows little. RPBE has no dispersion, so it binds large fragments too weakly, to the slab and to each other. A star marks what is adsorbed. Energies are electronic, with no zero-point energy unless they say so. PET-MAD ran with D3 dispersion. The slab is Mo66, with its lowest 30 atoms held, in a cell of 1.11 nm² by 25 Å, with a dipole correction. Its k-mesh is 2×2 shifted for structures and 3×3 for energies, which are extrapolated from a Gaussian smearing of 0.2 eV. Each energy had a search for lower electronic states. rev-vdW-DF2's also tested for a magnet, and the other methods have spin only where it found one. In a bond or a structure the slab's atoms are marked (s) and the layer's (l), and z is from the slab's highest atom under the layer alone. Atoms count as bonded within 1.22 times the sum of their covalent radii plus 0.1 Å, and hollows of different stacking aren't told apart. Wavenumbers are with the slab held still, so by the reduced mass the stretch of a bond to one of its atoms is too low, by up to about half where that atom is much the lighter. The layer is held still too, so the stretch of a heavy atom's bond to one of its light atoms can be several times too low. The layer's copies are spectators, and whatever the equation names is added to them. Every structure has that same count, which stay whole on the slab but are arranged anew, and its energy is taken against the layer alone, as its own search arranged it, which needn't be the lowest way. What is added can squeeze the spectators into the rest of a small cell, which can cost more than on a wide face at this coverage. Only a metal atom that is added, bare or in a complex, may bond to spectators, and not if one of its ligands is their like. Any other bond to one counts as another species, and so as another step. Whether such a layer would form, or last at a process's temperature, isn't tested here. Each reactant and product is at its lowest found, in a cell of its own with the whole layer. But MoO2Br2* was sought by landing the free molecule, so a lower form may lie behind a barrier. A path may pass through such a form, and the values still count from the given one.", "the_layer_alone_in_rev-vdW-DF2": {"copies_by_their_bonds": {"O to 3 Mo": 12}}, "search": "The learned potential PET-MAD began 18 scans and 40 guesses with the bonds half made, tried tops in 112 further arrangements of the spectators, and refined the lowest. DFT tried 1 of its lowest paths, and a lower one may exist. Moves between sites, of the spectators too, are taken to be faster than the step.", "known_errors": ["Against 15 barriers of small molecules on Ru, Rh, Ir and NiAl, derived from measurements (three are those of functionals that match molecular beams, one of them RPBE), the mean absolute error was 0.41 eV (46% of the mean size) in rev-vdW-DF2, 0.50 (55%) in r²SCAN+rVV10, 0.35 (39%) in optB88-vdW and 0.16 (18%) in RPBE. On average rev-vdW-DF2 put the 7 from the gas 0.56 eV (77%) too low, the 5 splittings on the surface 0.29 eV (31%) too low and the 3 recombinations 0.28 eV (22%) too high. In rev-vdW-DF2, 29 differences between them of over 0.2 eV (0.87 on average) were 58% off, and 86% had the right sign. So rev-vdW-DF2 missed our pass mark (0.2 eV and 25%, with differences under 50% off and 85% right in sign). RPBE met it. Trends between faces are barely tested. No measured case had a halogen, a precursor or a large ligand, or was on Mo or a silicide.", "In all 26 whole reactions that were checked against tabulated enthalpies (of metal halides, carbonyls and RuO₄), all four methods put the way from the gaseous precursor to the film too far uphill, by a mean 1.6 to 1.9 eV a molecule (47% to 57% of the mean size). Their spread doesn't show this error, and how it's shared among the steps is unknown.", "That check is of clean faces. Among spectators only two values were checked, water's binding among O on Ru and CO's barrier to burning among O on Rh (with 0.44 of a layer, against the measured 0.5), and the mean absolute error was 0.18 eV (20% of the mean size) in rev-vdW-DF2, 0.33 (37%) in r²SCAN+rVV10, 0.18 (21%) in optB88-vdW and 0.27 (30%) in RPBE. These are too few for a pass.", "A lower arrangement may exist. A fragment that is no step's reactant has seldom had such a start.", "Of 161 random states and tops on covered faces, a search twice as long from another seed found one lower by over 0.1 eV for 29 (18%), by 1.12 eV at most, and only a higher one for 25. It found one for 1 of the 2 that had none.", "In 14 random cases with no spin in the narrower cells, VASP's r²SCAN+rVV10 gave the saddles' heights over their two ends within 0.008 eV of this program's on average (1.0% of their mean size), and 0.04 eV at worst."], "outcome": "The top is a saddle that was converged on DFT's forces, with a negative curvature along its mode. DFT relaxations from its two sides gave the structures before and after it. Those could stop at 0.05 eV/Å, so either may be a shelf and no true minimum.", "top_above_the_reactants_eV": {"covered": {"r²SCAN+rVV10": 1.2, "optB88-vdW": 1.15, "RPBE": 0.88}, "clean": {"rev-vdW-DF2": 0.21, "r²SCAN+rVV10": 0.19, "optB88-vdW": 0.22, "RPBE": 0.22}}, "top_above_the_free_molecule_eV": {"covered": {"r²SCAN+rVV10": -2.76, "optB88-vdW": -2.24, "RPBE": -0.18, "signs": "agree"}, "clean": {"rev-vdW-DF2": -6.25, "r²SCAN+rVV10": -6.97, "optB88-vdW": -6.16, "RPBE": -4.19}}, "rise_of_the_top_from_the_clean_face_eV": {"r²SCAN+rVV10": 4.2, "optB88-vdW": 3.92, "RPBE": 4.01, "signs": "agree"}, "entrance": "PET-MAD pressed the molecule through the layer onto the slab and lifted it off in several ways, and DFT relaxed only the highest point of the lowest one or two, with the height of its centre held and springs that keep its bonds from stretching far, which can raise it. A point whose layer then moved by over 0.8 Å is passed over, so the easiest way in may be lower. It lay 2.0 Å from the slab, and at 1.63 eV against the free molecule in rev-vdW-DF2. It was still 1.7 Å above the layer there, so that energy probably comes from bending the molecule or rearranging the layer, which weren't told apart. It may be a real cost of getting ready to bind, or may be the search's. In rev-vdW-DF2 it takes 2.0 eV/Å to hold it there, so it's on a steep slope, and the top lies elsewhere.", "rates": {"about": "By transition-state theory, at kT/h over the highest in free energy of the top and the two sides, with no tunnelling, diffusion or count of equivalent paths. Where two fragments meet, a constant is per site, and is to be multiplied by both coverages. The adsorbate's atoms vibrate harmonically on a rigid slab, with imaginary modes and those under 50 cm⁻¹ raised to that, which understates the entropy of what is loosely bound. They leave out the layer's own vibrations and the entropy of its arrangements. The products apart have no energy here, so no rise to them is counted.", "°C": [200, 300, 400], "forward": {"rev-vdW-DF2_zero_point_change_to_the_top_eV": 0.0, "rev-vdW-DF2_prefactor_over_the_top_at_300_°C_per_s": "3.2e+12", "log10_rate_constant_per_s": {"rev-vdW-DF2": [0.5, 2.6, 4.0], "r²SCAN+rVV10": [-0.3, 1.9, 3.5], "optB88-vdW": [0.3, 2.4, 3.9], "RPBE": [3.2, 4.8, 5.9], "range": [3.5, 2.9, 2.4], "range_without_RPBE": [0.8, 0.7, 0.5]}}, "from_the_gas": {"about": "Of an ideal gas that is trapped at every collision, and then either leaves or takes this step, on 15 sites a nm². It assumes a free way to where the path begins, which may be a ready hole in the layer, so the real chance may be orders of magnitude lower.", "collisions_per_site_and_s_at_10_Pa": [4800.0, 4300.0, 4000.0], "log10_chance_per_collision_if_the_way_in_is_free": {"rev-vdW-DF2": [0.0, 0.0, 0.0], "r²SCAN+rVV10": [0.0, 0.0, 0.0], "optB88-vdW": [0.0, 0.0, 0.0], "RPBE": [-5.4, -5.6, -5.7], "range": [5.4, 5.6, 5.7], "range_without_RPBE": [0.0, 0.0, 0.0]}}}, "in_rev-vdW-DF2": {"apart": {"MoO2Br2*": "Mo to 5 Mo; Br to 2 Mo (×2); O to 4 Mo; O to 2 Mo"}, "along_the_path": {"before": {"eV_against_the_top_on_the_structures_mesh": -0.31, "parting_Mo1–O4_Å": 2.28, "bonded": "Mo to 5 Mo; Br to 2 Mo (×2); O to 4 Mo; O to 2 Mo"}, "top": {"eV_against_the_top_on_the_structures_mesh": 0.0, "parting_Mo1–O4_Å": 2.95, "bonded": "Mo to 4 Mo; Br to 2 Mo; Br to 3 Mo; O to 4 Mo; O to 2 Mo"}, "after": {"eV_against_the_top_on_the_structures_mesh": -0.24, "parting_Mo1–O4_Å": 3.57, "bonded": "Mo to 6 Mo; Br to 2 Mo; Br to 3 Mo; O to 3 Mo (×2)"}}, "at_the_top": {"bonds_to_the_slab_Å": {"Mo1–Mo(s)": [2.59, 2.7, 2.71, 2.72], "Br2–Mo(s)": [2.66, 2.72], "Br3–Mo(s)": [2.77, 2.87, 3.06], "O4–Mo(s)": [2.01, 2.08, 2.21, 2.25], "O5–Mo(s)": [2.03, 2.06]}, "own_bonds_Å": {"Mo1–Br2": 2.73, "Mo1–Br3": 2.53, "Mo1–O5": 1.98}, "bader_charge_e": -2.04, "bader_charges_e": {"Mo1": 0.78, "Br2": -0.35, "Br3": -0.39, "O4": -1.07, "O5": -1.0}, "work_function_eV": {"the_layer_alone": 5.36, "with_it": 5.82}, "wavenumbers_cm-1": "18 74 91 105 131 140 149 184 246 308 370 444 451 518 559", "to_the_nearest_spectators_Å": ["O4–O(l) 2.69", "O4–O(l) 2.83", "Br2–O(l) 2.87"], "structure_Å": "Mo1 0.00 0.00 0.69; Br2 -2.16 -0.50 2.29; Br3 0.70 2.24 1.64; O4 2.06 -1.88 -0.26; O5 0.01 -1.91 1.20; Mo(s) 0.76 -1.08 -1.66; Mo(s) -1.24 0.70 -1.62; Mo(s) 1.78 1.43 -0.79; Mo(s) -1.66 -1.87 0.00; Mo(s) -3.53 0.14 0.10; Mo(s) -0.24 3.18 -0.90; Mo(s) 2.73 4.11 0.32; Mo(s) 2.71 -3.06 -1.75; Mo(s) 3.69 -0.52 -0.85; Mo(s) 0.55 -3.51 0.07; O(l) 3.94 -3.81 -0.26; O(l) 1.73 -4.18 1.35; O(l) -4.02 1.45 1.32"}}, "doubts": ["Some of these results are doubtful; see the notes after them."], "notes_on_the_results": {"doubts": ["In rev-vdW-DF2 1 of 5 starts of MoO2Br2* on the clean face didn't stay as they were. The lowest of those became MoO2Br* + Br*, 0.12 eV below the given state, which may be short-lived.", "On PET-MAD 83 of 112 starts of MoO2Br2* on the clean face broke up, so it may split as it lands. Its state is only the lowest that stayed whole.", "On a rigid slab the saddle has no imaginary mode, so its lowest one is left out of the rates.", "The top, with the layer, moves an atom of the slab by about 0.76 Å, so it doesn't simply lie on the face as that was cut."]}, "run_times": ["a search for a fragment's layers with the learned potential PET-MAD (92 atoms): 1,956 s on 16 vCPUs (AMD EPYC).", "anneals by molecular dynamics, and relaxations with a learned potential, and not DFT (78 atoms): 146 s on one shared H100.", "relaxations with a learned potential, and not DFT (78 atoms): 1 s on one shared H100.", "rev-vdW-DF2 relaxation of a slab in our DFT code, 5 runs (78 atoms): 87 to 190 s each on 16 vCPUs (AMD EPYC).", "rev-vdW-DF2 single point on a slab in our DFT code, with a search for lower electronic states, 3 runs (78 to 83 atoms): 26 to 682 s each on 16 vCPUs (AMD EPYC, Intel Xeon).", "a search for a fragment's poses with the learned potential PET-MAD (71 atoms): 907 s on 16 vCPUs (Intel Xeon).", "a search for a step's saddles with the learned potential PET-MAD, 2 runs (71 to 83 atoms): 445 to 872 s each on 16 vCPUs (AMD EPYC, Intel Xeon).", "a search for a fragment's poses among spectators with the learned potential PET-MAD (83 atoms): 671 s on 16 vCPUs (AMD EPYC).", "rev-vdW-DF2 search for a saddle and its ends in our DFT code, with the learned potential PET-MAD choosing the steps (83 atoms): 687 s on 16 vCPUs (AMD EPYC).", "r²SCAN+rVV10 single point on a slab in our DFT code, with a search for lower electronic states, 2 runs (78 to 83 atoms): 288 to 300 s each on 16 vCPUs (AMD EPYC, Intel Xeon).", "optB88-vdW single point on a slab in our DFT code, with a search for lower electronic states, 2 runs (78 to 83 atoms): 74 to 125 s each on 16 vCPUs (AMD EPYC).", "RPBE single point on a slab in our DFT code, with a search for lower electronic states, 2 runs (78 to 83 atoms): 58 to 65 s each on 16 vCPUs (AMD EPYC, Intel Xeon).", "rev-vdW-DF2 force constants of an adsorbate by finite differences in our DFT code (83 atoms): 514 s on 16 vCPUs (AMD EPYC)."]}